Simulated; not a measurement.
{"formula": "CsNp2O7", "space_group": "P2/m", "property": "magnetic ground state among collinear orders", "method": {"name": "r²SCAN", "program": "dft", "known_error": "On compounds of Ce, Yb and the actinides in our tests, it told rightly whether a magnet has a net moment or is an antiferromagnet in 29 of 41, and gave moments to 30 of 43 that have no magnetic order."}, "notes": ["The moments are spins alone, and a site's is that within a sphere whose radius is about 0.4 of its atom's shortest bond.", "The values with spin–orbit coupling rest on a further run, with no atom moved and the spins started along c. All the others leave it out.", "A partly filled 5f shell has several states in r²SCAN, and a calculation can end in one that is up to 0.1 eV per atom above the lowest, with another gap and another ranking of the magnetic orders.", "The moments on neptunium are the spins alone, without the orbital moment, which opposes the spin and is usually as large or larger. The real moments on neptunium, and their order, may be quite different, or they may vanish.", "r²SCAN puts the filled 5f levels of neptunium too high and the empty ones too low, so the real gap may be much wider than r²SCAN's, as it was by 1.5 to 2 eV in our tests of three dioxides."], "caution": "Some of these results are doubtful; see the notes after them.", "structure": {"cell": {"a": 6.614, "b": 4.174, "c": 7.007, "beta": 106.49}, "sites": [["Cs", "1a", 0, 0, 0], ["Np", "2n", 0.3813, 0.5, 0.6897], ["O", "1e", 0.5, 0.5, 0], ["O", "2m", 0.3805, 0, 0.69], ["O", "2n", 0.1168, 0.5, 0.7123], ["O", "2n", 0.3441, 0.5, 0.3387]], "relaxed_in": "r²SCAN", "starting_structure": "a calculated one from the Alexandria database"}, "values": {"magnetic_order": "antiferromagnetic", "kind_of_order_is_decided_in_this_method": true, "net_moment_μB_per_formula_unit": 0.0, "site_moments_μB": {"Np": [0.44, -0.44]}, "with_spin_orbit": {"sizes_of_spin_moments_μB": {"Np": 0.38}}, "without_it_on_the_same_k_points": {"sizes_of_spin_moments_μB": {"Np": 0.44}}, "list_of_orders": [{"order": "the ground state's order (spins opposed in all of the Np–Np pairs at 4.18 Å and all at 4.99 Å)", "energy_meV_per_magnetic_atom": -3.7}, {"order": "spins opposed in all of the Np–Np pairs at 4.18 Å and none at 4.99 Å", "energy_meV_per_magnetic_atom": -3.7}, {"order": "spins opposed in 2/3 of the Np–Np pairs at 4.18 Å and all at 4.99 Å", "energy_meV_per_magnetic_atom": -3.2}, {"order": "spins opposed in 2/3 of the Np–Np pairs at 4.18 Å and none at 4.99 Å", "energy_meV_per_magnetic_atom": -3.2}, {"order": "parallel spins", "energy_meV_per_magnetic_atom": 0}]}, "ground_state": {"method": "r²SCAN", "program": "dft", "energy_above_hull_meV_per_atom": 73}, "notes_on_the_results": {"notes": ["By their coarse meshes of k-points, the list's energies can be several meV off.", "Another structure of this formula, one from Alexandria in space group C2/m, lies 17 meV per atom below the crystal.", "Spins are parallel out to 3.45 Å, and opposed in all of the Np–Np pairs at 4.18 Å and in all at 4.99 Å. The spins form alternating (111) layers, 2.9 Å apart. The pairs that O bridges at over 140° are Np–O–Np at 4.18 Å (180°), all opposed.", "This is the lowest state found from 18 collinear starts. The list's distances and energies, per Np, are from rougher runs with fewer k-points, on the structure relaxed from parallel spins. With the full k-points, and relaxed only where that promised a gain, this state lies 3.7 meV per Np below parallel spins. Relaxing this order promised next to no gain, so its structure is the one to which the parallel start relaxed. The list leaves out further states, from −0.5 up."]}}